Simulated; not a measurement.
{"formula": "LiUCl4", "space_group": "I4_1/a", "property": "orbital make-up of the electronic states", "method": {"name": "r²SCAN+U (U = 1 eV on uranium), with Löwdin's projections of the states", "program": "dft", "known_error": "We haven't tested it with a U on an f shell, and without a U another choice of orbitals often changes a share by 10 to 60% of itself, and typically moves a centre by 0.1 eV, or by 0.3 for an early metal's d and 0.7 for a metal's p."}, "notes": ["The DFT code projects the states on free atoms' orbitals, made orthogonal by Löwdin's method, and our own script averages over energy, so counts and shares are approximate.", "A shell's centre is the mean energy of the middle 80% of its filled states, over all its element's atoms, and its marks are the means around their 10% and 90% points. Its count includes its share of the bonds, so a formally empty shell has one too.", "Energies are from the valence-band top, and states are counted down to −12 eV, or −17 for U 6d and Cl 3p. A shell may have gaps between its marks, so its centre is a mean and needn't be a level. Weight in a distant band can pull a mark far out, and the centre too.", "The U lowers the filled states of the shell that it acts on and raises the empty ones, so these figures depend on its size.", "In reality the 5f states of U are much changed by spin–orbit coupling and by correlation, which are left out, so their figures are only a rough guide.", "The shares of the highest filled and the lowest empty state are means over any states that are degenerate with them. Those within 0.3 eV can differ, since a flatter band nearby can outweigh that state.", "The rest of the states lies in shells that aren't named, such as most elements' outer s, or in no orbital, as between the atoms. Most metals' empty p shells aren't projected on, so their neighbours' counts and shares take in part of that weight.", "The d shell of U is wide enough to take in part of the neighbours' states, so its weight in the filled states can be too high.", "The remaining notes are on the crystal's structure and ground state.", "The ground state's moments on uranium are the spins alone, without the orbital moments that spin–orbit coupling brings. The real moments on uranium, and their order, may be quite different, or they may vanish.", "In our tests on UO₂, CeO₂ and CeF₃, the gap in r²SCAN+U was about 1 to 3 eV too narrow (against the measured gaps in Chen and Kaltsoyannis, J. Phys. Chem. C 126, 11426, 2022; Lukens et al., Chemical Science, 2023; and Itoh et al., Journal of Luminescence, 2009).", "With spin–orbit coupling a gap in r²SCAN+U is usually too narrow, so it needn't be nearer the real one than the gap without.", "r²SCAN+U can choose the wrong magnetic order, or give one to a crystal that really has none."], "caution": "The crystal's structure or ground state is in some doubt; see the notes after the results.", "structure": {"origin_choice": 2, "cell": {"a": 6.567, "c": 13.614}, "sites": [["Li", "4a", 0, 0.25, 0.125], ["U", "4b", 0, 0.25, 0.625], ["Cl", "16f", 0.1691, 0.0241, 0.7915]], "relaxed_in": "r²SCAN+U (U = 1 eV on uranium)", "starting_structure": "a calculated one from the Alexandria database"}, "values": {"filled_shells": {"U 6d": {"electrons_per_atom": 1.6, "centre_eV": null, "lower_mark_eV": null, "upper_mark_eV": -3.6}, "U 5f": {"electrons_per_atom": 3.2, "centre_eV": -0.17, "lower_mark_eV": -2.1, "upper_mark_eV": 0.0}, "Cl 3p": {"electrons_per_atom": 5.5, "centre_eV": -4.07, "lower_mark_eV": -5.3, "upper_mark_eV": -3.0}}, "shares_within_0.3_eV_of_the_valence_band_top_percent": {"U 5f": 95, "Cl 3p": 3, "U 6d": 1, "the rest": 1}, "shares_within_0.3_eV_of_the_conduction_band_bottom_percent": {"U 5f": 94, "U 6d": 3, "Cl 3p": 2, "the rest": 1}, "shares_of_the_highest_filled_state_percent": {"U 5f": 92, "Cl 3p": 5, "U 6d": 2}, "shares_of_the_lowest_empty_state_percent": {"U 5f": 85, "U 6d": 12, "Cl 3p": 1, "the rest": 2}, "other_spins_edge_below_the_valence_band_top_eV": 2.78, "other_spins_edge_above_the_conduction_band_bottom_eV": 0.83, "top_and_bottom_have_opposite_spins": false}, "ground_state": {"method": "r²SCAN+U", "program": "dft", "energy_above_hull_meV_per_atom": 16, "magnetic_order": "ferromagnetic"}, "notes_on_the_results": {"notes": ["Part of U 6d lies far down, among the s bands, which pull its lower mark down to −16.1 eV, and can pull its centre too, which comes out at −6.62 eV, so neither is given as a value.", "The remaining notes are on the crystal's structure and ground state.", "The electrons with a U may settle in several states, and this is the lowest that a search found in this cell."]}, "run_times": {"this_property": ["r²SCAN+U single point with density of states (12 atoms, 5×5×5 k-mesh, 10×10×10 k-mesh for the density of states, spin-polarised): 55 s on 16 vCPUs (Intel Xeon)."]}}